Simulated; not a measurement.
{"material": "amorphous Ti₀.₈Al₀.₂O₁.₉ on 4H-SiC", "family": "amorphous insulators on GaN and silicon carbide", "design": {"channel": "4H-SiC", "host": "Ti", "guest": "Al", "share": 0.2, "nitrogen": 0}, "what": "one periodic stack of partly crystallised Ti₀.₈Al₀.₂O₁.₉ and 4H-SiC(0001), with two interfaces", "formula": "Al6Ti24C120H24O69Si120", "method": "Quenched from the melt with the learned potential PET-MAD, and partly relaxed in r²SCAN with the channel's inner planes held. The barriers use this stack's line-up, HSE06 edges for the channel, and dielectric-dependent PBE0 edges for the vibrating glass. The channel is two mirrored halves, whose backs are capped with hydrogen and face each other across a gap.", "check_against_measurements": {"summary": "Barriers for holes were compared with 18 photoemission values from three groups, mostly of simple oxides on GaN. A change of insulator within one group's values was 0.63 eV off, against 1.03 eV for predicting no change, but among the metal oxides alone it was hardly better than predicting no change. Barriers for electrons failed the same check (1.6 eV off, no better than no change), and oxynitrides, the interface's own dipole and the other properties are unchecked.", "properties": {"barrier for holes": {"bar": "missed, with an error in a change of 0.63 eV, where 0.5 was allowed and predicting no change gives 1.03", "least_change_taken_as_resolved": "0.65 eV"}}, "failed": {"barrier for electrons": "an error in a change of 1.63 eV, against a bar of 0.50 and 1.60 for predicting no change"}}, "known_limit": "Against 12 measured cases on GaN and SiC, ten of this method's conduction edges were within about 0.8 eV, as often high as low. MgO's was about 3 eV too low, and that of an oxide of Al and Ti 1.5 eV too high. So a change in the barrier for electrons between insulators was no better than predicting none.", "caveats": ["By our own rule, a cell is partly crystallised if its cations' strongest Bragg peak is over half a perfect crystal's. Glassy ones have 0.15 to 0.4 of it, and some lie between.", "The hybrid's gaps of these glasses can miss those of real films by about 2 eV either way. Silica's is 9.9 eV against a measured 8.9 (Afanas'ev and Stesmans, 2000), and MgO's barriers on GaN are 2.3 eV for holes and 0.1 for electrons, against a measured 1.2 and 2.8 (Supardan and colleagues, 2019)."], "why_null": "On GaN, this method put the conduction edge about 3 eV too low for MgO, and 1.5 eV too high for an oxide of Al and Ti, so it gives no barrier for electrons for insulators like those.", "quench_ps": 14.1, "partly_crystallised": true, "strongest_bragg_peak_of_the_cations": 0.534, "barriers_ev": {"electrons": null, "holes": 1.844}, "r2scan_gap_at_one_k_point_ev": 1.775, "largest_force_left_ev_angstrom": 0.105, "structure_from_learned_potential": {"lattice_angstrom": [[9.228, 5.328, 0.0], [-9.228, 5.328, 0.0], [0.0, 0.0, 42.369]], "sites_fractional": [["Si", 0.0021, 0.5055, 0.6467], ["Si", 0.1652, 0.8348, 0.6465], ["Si", 0.9985, 0.0025, 0.6459], ["Si", 0.169, 0.3368, 0.6468], ["Si", 0.3341, 0.6707, 0.6453], ["Si", 0.3301, 0.1682, 0.6474], ["Si", 0.4983, 0.5032, 0.6472], ["Si", 0.6672, 0.8384, 0.6468], ["Si", 0.5, 0.0012, 0.647], ["Si", 0.6703, 0.3392, 0.649], ["Si", 0.8363, 0.6724, 0.6472], ["Si", 0.8324, 0.1671, 0.6467], ["C", 0.168, 0.6702, 0.6311], ["C", 0.3334, 0.0026, 0.6327], ["C", 0.1651, 0.1689, 0.6316], ["C", 0.333, 0.5031, 0.6314], ["C", 0.5005, 0.8358, 0.6313], ["C", 0.5005, 0.3355, 0.6337], ["C", 0.6671, 0.6694, 0.633], ["C", 0.8334, 0.002, 0.6312], ["C", 0.6666, 0.1702, 0.633], ["C", 0.8346, 0.5042, 0.6325], ["C", 0.0008, 0.8375, 0.6315], ["C", 0.0002, 0.3359, 0.633], ["Si", 0.1668, 0.6673, 0.5871], ["Si", 0.3333, 0.0004, 0.5878], ["Si", 0.1662, 0.1669, 0.5873], ["Si", 0.3332, 0.5004, 0.5872], ["Si", 0.5001, 0.8337, 0.5872], ["Si", 0.5003, 0.3336, 0.5883], ["Si", 0.6667, 0.667, 0.5879], ["Si", 0.8333, 0.0002, 0.5871], ["Si", 0.6665, 0.1675, 0.588], ["Si", 0.8333, 0.5006, 0.5878], ["Si", 0.0001, 0.834, 0.5873], ["Si", 0.0, 0.3337, 0.5878], ["C", 0.1667, 0.5, 0.5726], ["C", 0.3333, 0.8333, 0.5726], ["C", 0.1667, 1.0, 0.5726], ["C", 0.3333, 0.3333, 0.5726], ["C", 0.5, 0.6667, 0.5726], ["C", 0.5, 0.1667, 0.5726], ["C", 0.6667, 0.5, 0.5726], ["C", 0.8333, 0.8333, 0.5726], ["C", 0.6667, 1.0, 0.5726], ["C", 0.8333, 0.3333, 0.5726], ["C", 0.0, 0.6667, 0.5726], ["C", 0.0, 0.1667, 0.5726], ["Si", 0.1667, 0.5, 0.5279], ["Si", 0.3333, 0.8333, 0.5279], ["Si", 0.1667, 1.0, 0.5279], ["Si", 0.3333, 0.3333, 0.5279], ["Si", 0.5, 0.6667, 0.5279], ["Si", 0.5, 0.1667, 0.5279], ["Si", 0.6667, 0.5, 0.5279], ["Si", 0.8333, 0.8333, 0.5279], ["Si", 0.6667, 1.0, 0.5279], ["Si", 0.8333, 0.3333, 0.5279], ["Si", 0.0, 0.6667, 0.5279], ["Si", 0.0, 0.1667, 0.5279], ["C", 0.1667, 0.6667, 0.5131], ["C", 0.3333, 0.0, 0.5131], ["C", 0.1667, 0.1667, 0.5131], ["C", 0.3333, 0.5, 0.5131], ["C", 0.5, 0.8333, 0.5131], ["C", 0.5, 0.3333, 0.5131], ["C", 0.6667, 0.6667, 0.5131], ["C", 0.8333, 0.0, 0.5131], ["C", 0.6667, 0.1667, 0.5131], ["C", 0.8333, 0.5, 0.5131], ["C", 0.0, 0.8333, 0.5131], ["C", 0.0, 0.3333, 0.5131], ["Si", 0.1667, 0.6667, 0.4685], ["Si", 0.3333, 0.0, 0.4685], ["Si", 0.1667, 0.1667, 0.4685], ["Si", 0.3333, 0.5, 0.4685], ["Si", 0.5, 0.8333, 0.4685], ["Si", 0.5, 0.3333, 0.4685], ["Si", 0.6667, 0.6667, 0.4685], ["Si", 0.8333, 0.0, 0.4685], ["Si", 0.6667, 0.1667, 0.4685], ["Si", 0.8333, 0.5, 0.4685], ["Si", 0.0, 0.8333, 0.4685], ["Si", 0.0, 0.3333, 0.4685], ["C", 1.0, 0.5, 0.4538], ["C", 0.1667, 0.8333, 0.4538], ["C", 0.0, 0.0, 0.4538], ["C", 0.1667, 0.3333, 0.4538], ["C", 0.3333, 0.6667, 0.4538], ["C", 0.3333, 0.1667, 0.4538], ["C", 0.5, 0.5, 0.4538], ["C", 0.6667, 0.8333, 0.4538], ["C", 0.5, 1.0, 0.4538], ["C", 0.6667, 0.3333, 0.4538], ["C", 0.8333, 0.6667, 0.4538], ["C", 0.8333, 0.1667, 0.4538], ["Si", 1.0, 0.5, 0.4091], ["Si", 0.1667, 0.8333, 0.4091], ["Si", 0.0, 0.0, 0.4091], ["Si", 0.1667, 0.3333, 0.4091], ["Si", 0.3333, 0.6667, 0.4091], ["Si", 0.3333, 0.1667, 0.4091], ["Si", 0.5, 0.5, 0.4091], ["Si", 0.6667, 0.8333, 0.4091], ["Si", 0.5, 1.0, 0.4091], ["Si", 0.6667, 0.3333, 0.4091], ["Si", 0.8333, 0.6667, 0.4091], ["Si", 0.8333, 0.1667, 0.4091], ["C", 0.1667, 0.6667, 0.3942], ["C", 0.3333, 0.0, 0.3942], ["C", 0.1667, 0.1667, 0.3942], ["C", 0.3333, 0.5, 0.3942], ["C", 0.5, 0.8333, 0.3942], ["C", 0.5, 0.3333, 0.3942], ["C", 0.6667, 0.6667, 0.3942], ["C", 0.8333, 0.0, 0.3942], ["C", 0.6667, 0.1667, 0.3942], ["C", 0.8333, 0.5, 0.3942], ["C", 0.0, 0.8333, 0.3942], ["C", 0.0, 0.3333, 0.3942], ["H", 0.1667, 0.6667, 0.369], ["H", 0.3333, 0.0, 0.369], ["H", 0.1667, 0.1667, 0.369], ["H", 0.3333, 0.5, 0.369], ["H", 0.5, 0.8333, 0.369], ["H", 0.5, 0.3333, 0.369], ["H", 0.6667, 0.6667, 0.369], ["H", 0.8333, 0.0, 0.369], ["H", 0.6667, 0.1667, 0.369], ["H", 0.8333, 0.5, 0.369], ["H", 0.0, 0.8333, 0.369], ["H", 0.0, 0.3333, 0.369], ["Si", 0.0001, 0.503, 0.9995], ["Si", 0.1676, 0.832, 0.0001], ["Si", 0.0014, 0.0052, 1.0], ["Si", 0.1719, 0.3343, 0.0], ["Si", 0.3303, 0.6631, 0.9988], ["Si", 0.3312, 0.1647, 0.0002], ["Si", 0.5002, 0.5039, 0.9996], ["Si", 0.6727, 0.8356, 0.0005], ["Si", 0.4999, 0.002, 0.0], ["Si", 0.6691, 0.3318, 0.0002], ["Si", 0.8314, 0.6641, 0.0007], ["Si", 0.8315, 0.1642, 0.9998], ["C", 0.1669, 0.6661, 0.015], ["C", 0.3331, 0.9995, 0.0153], ["C", 0.1675, 0.1672, 0.0158], ["C", 0.3346, 0.5014, 0.0154], ["C", 0.5001, 0.8327, 0.013], ["C", 0.5009, 0.3345, 0.0132], ["C", 0.6669, 0.6666, 0.0155], ["C", 0.8353, 0.0023, 0.0158], ["C", 0.6671, 0.166, 0.0154], ["C", 0.8335, 0.4993, 0.0154], ["C", 0.9997, 0.8343, 0.0135], ["C", 0.0008, 0.334, 0.0129], ["Si", 0.1668, 0.6664, 0.0594], ["Si", 0.3332, 0.9998, 0.0595], ["Si", 0.1667, 0.1667, 0.0597], ["Si", 0.3336, 0.5004, 0.0595], ["Si", 0.4997, 0.833, 0.0586], ["Si", 0.5001, 0.3337, 0.0588], ["Si", 0.6665, 0.6665, 0.0596], ["Si", 0.8338, 0.0006, 0.0597], ["Si", 0.6668, 0.1664, 0.0596], ["Si", 0.8334, 0.4998, 0.0596], ["Si", 0.9999, 0.8337, 0.0589], ["Si", 0.0001, 0.3335, 0.0586], ["C", 0.1667, 0.5, 0.0742], ["C", 0.3333, 0.8333, 0.0742], ["C", 0.1667, 1.0, 0.0742], ["C", 0.3333, 0.3333, 0.0742], ["C", 0.5, 0.6667, 0.0742], ["C", 0.5, 0.1667, 0.0742], ["C", 0.6667, 0.5, 0.0742], ["C", 0.8333, 0.8333, 0.0742], ["C", 0.6667, 1.0, 0.0742], ["C", 0.8333, 0.3333, 0.0742], ["C", 0.0, 0.6667, 0.0742], ["C", 0.0, 0.1667, 0.0742], ["Si", 0.1667, 0.5, 0.1189], ["Si", 0.3333, 0.8333, 0.1189], ["Si", 0.1667, 1.0, 0.1189], ["Si", 0.3333, 0.3333, 0.1189], ["Si", 0.5, 0.6667, 0.1189], ["Si", 0.5, 0.1667, 0.1189], ["Si", 0.6667, 0.5, 0.1189], ["Si", 0.8333, 0.8333, 0.1189], ["Si", 0.6667, 1.0, 0.1189], ["Si", 0.8333, 0.3333, 0.1189], ["Si", 0.0, 0.6667, 0.1189], ["Si", 0.0, 0.1667, 0.1189], ["C", 0.1667, 0.6667, 0.1337], ["C", 0.3333, 0.0, 0.1337], ["C", 0.1667, 0.1667, 0.1337], ["C", 0.3333, 0.5, 0.1337], ["C", 0.5, 0.8333, 0.1337], ["C", 0.5, 0.3333, 0.1337], ["C", 0.6667, 0.6667, 0.1337], ["C", 0.8333, 0.0, 0.1337], ["C", 0.6667, 0.1667, 0.1337], ["C", 0.8333, 0.5, 0.1337], ["C", 0.0, 0.8333, 0.1337], ["C", 0.0, 0.3333, 0.1337], ["Si", 0.1667, 0.6667, 0.1783], ["Si", 0.3333, 0.0, 0.1783], ["Si", 0.1667, 0.1667, 0.1783], ["Si", 0.3333, 0.5, 0.1783], ["Si", 0.5, 0.8333, 0.1783], ["Si", 0.5, 0.3333, 0.1783], ["Si", 0.6667, 0.6667, 0.1783], ["Si", 0.8333, 0.0, 0.1783], ["Si", 0.6667, 0.1667, 0.1783], ["Si", 0.8333, 0.5, 0.1783], ["Si", 0.0, 0.8333, 0.1783], ["Si", 0.0, 0.3333, 0.1783], ["C", 1.0, 0.5, 0.193], ["C", 0.1667, 0.8333, 0.193], ["C", 0.0, 0.0, 0.193], ["C", 0.1667, 0.3333, 0.193], ["C", 0.3333, 0.6667, 0.193], ["C", 0.3333, 0.1667, 0.193], ["C", 0.5, 0.5, 0.193], ["C", 0.6667, 0.8333, 0.193], ["C", 0.5, 1.0, 0.193], ["C", 0.6667, 0.3333, 0.193], ["C", 0.8333, 0.6667, 0.193], ["C", 0.8333, 0.1667, 0.193], ["Si", 1.0, 0.5, 0.2377], ["Si", 0.1667, 0.8333, 0.2377], ["Si", 0.0, 0.0, 0.2377], ["Si", 0.1667, 0.3333, 0.2377], ["Si", 0.3333, 0.6667, 0.2377], ["Si", 0.3333, 0.1667, 0.2377], ["Si", 0.5, 0.5, 0.2377], ["Si", 0.6667, 0.8333, 0.2377], ["Si", 0.5, 1.0, 0.2377], ["Si", 0.6667, 0.3333, 0.2377], ["Si", 0.8333, 0.6667, 0.2377], ["Si", 0.8333, 0.1667, 0.2377], ["C", 0.1667, 0.6667, 0.2526], ["C", 0.3333, 0.0, 0.2526], ["C", 0.1667, 0.1667, 0.2526], ["C", 0.3333, 0.5, 0.2526], ["C", 0.5, 0.8333, 0.2526], ["C", 0.5, 0.3333, 0.2526], ["C", 0.6667, 0.6667, 0.2526], ["C", 0.8333, 0.0, 0.2526], ["C", 0.6667, 0.1667, 0.2526], ["C", 0.8333, 0.5, 0.2526], ["C", 0.0, 0.8333, 0.2526], ["C", 0.0, 0.3333, 0.2526], ["H", 0.1667, 0.6667, 0.2778], ["H", 0.3333, 0.0, 0.2778], ["H", 0.1667, 0.1667, 0.2778], ["H", 0.3333, 0.5, 0.2778], ["H", 0.5, 0.8333, 0.2778], ["H", 0.5, 0.3333, 0.2778], ["H", 0.6667, 0.6667, 0.2778], ["H", 0.8333, 0.0, 0.2778], ["H", 0.6667, 0.1667, 0.2778], ["H", 0.8333, 0.5, 0.2778], ["H", 0.0, 0.8333, 0.2778], ["H", 0.0, 0.3333, 0.2778], ["Ti", 0.462, 0.8163, 0.8227], ["Ti", 0.9778, 0.8238, 0.7154], ["O", 0.6598, 0.8418, 0.853], ["O", 0.3082, 0.0998, 0.8531], ["O", 0.48, 0.5079, 0.6854], ["Ti", 0.4893, 0.8517, 0.7138], ["O", 0.3268, 0.817, 0.7354], ["O", 0.4918, 0.9643, 0.8501], ["O", 0.8663, 0.3803, 0.8231], ["O", 0.4845, 0.1058, 0.9086], ["Ti", 0.8488, 0.4231, 0.8642], ["Ti", 0.8255, 0.6046, 0.7955], ["O", 0.516, 0.6693, 0.9124], ["O", 0.7795, 0.5614, 0.7532], ["O", 0.1993, 0.5112, 0.91], ["Ti", 0.341, 0.4946, 0.7134], ["O", 0.1653, 0.2954, 0.8444], ["Ti", 0.8283, 0.0205, 0.7136], ["O", 0.9924, 0.0015, 0.6859], ["O", 0.0244, 0.6911, 0.797], ["O", 0.2692, 0.8126, 0.9087], ["O", 0.3344, 0.6755, 0.6851], ["O", 0.7949, 0.8437, 0.9108], ["Ti", 0.3475, 0.4626, 0.8222], ["O", 0.7816, 0.7533, 0.7957], ["Ti", 0.128, 0.3221, 0.8888], ["O", 0.1875, 0.3405, 0.6855], ["O", 0.7004, 0.5338, 0.911], ["O", 0.474, 0.5431, 0.7847], ["O", 0.9759, 0.5755, 0.9032], ["O", 0.5002, 0.0211, 0.9616], ["Ti", 0.1847, 0.8244, 0.7763], ["O", 0.0049, 0.0312, 0.9615], ["Ti", 0.4739, 0.1103, 0.8655], ["O", 0.8296, 0.8489, 0.736], ["Al", 0.6194, 0.448, 0.8433], ["O", 0.176, 0.8254, 0.9617], ["O", 0.1991, 0.9856, 0.7936], ["O", 0.4961, 0.9845, 0.6854], ["O", 0.186, 0.031, 0.9139], ["O", 0.1498, 0.8199, 0.6849], ["Ti", 0.4716, 0.3707, 0.7731], ["O", 0.8131, 0.1423, 0.961], ["O", 0.4939, 0.6766, 0.7332], ["O", 0.6892, 0.0098, 0.9119], ["O", 0.175, 0.5082, 0.7319], ["Al", 0.6364, 0.8387, 0.8936], ["O", 0.0875, 0.3649, 0.7888], ["Ti", 0.1576, 0.6642, 0.7116], ["O", 0.8538, 0.6935, 0.6856], ["O", 0.1975, 0.3353, 0.9621], ["O", 0.7725, 0.3155, 0.9081], ["O", 0.6297, 0.4308, 0.8022], ["Ti", 0.9797, 0.2935, 0.8238], ["Al", 0.1772, 0.1749, 0.9367], ["Ti", 0.8046, 0.917, 0.8234], ["O", 0.0005, 0.1735, 0.7337], ["O", 0.6873, 0.3548, 0.6873], ["O", 0.3322, 0.8241, 0.7972], ["O", 0.7057, 0.8437, 0.9628], ["Ti", 0.658, 0.1473, 0.9322], ["Al", 0.347, 0.5103, 0.9345], ["O", 0.3046, 0.1615, 0.6855], ["O", 0.0121, 0.161, 0.9122], ["O", 0.8311, 0.1512, 0.6851], ["O", 0.8495, 0.1038, 0.8167], ["Ti", 0.6787, 0.6707, 0.933], ["O", 0.8621, 0.3448, 0.7439], ["Al", 0.0265, 0.3453, 0.7491], ["Al", 0.8515, 0.0119, 0.9359], ["O", 0.3113, 0.149, 0.962], ["O", 0.6614, 0.9517, 0.7389], ["Ti", 0.1536, 0.6439, 0.9271], ["O", 0.809, 0.5673, 0.8465], ["O", 0.6871, 0.3254, 0.9616], ["O", 0.9881, 0.3601, 0.8685], ["O", 0.4736, 0.4719, 0.8501], ["Ti", 0.1765, 0.1631, 0.7146], ["Ti", 0.1855, 0.0971, 0.8238], ["O", 0.6153, 0.8531, 0.7942], ["O", 0.995, 0.5205, 0.9609], ["Ti", 0.2966, 0.9784, 0.9316], ["O", 0.8135, 0.6425, 0.9621], ["O", 0.291, 0.3397, 0.9103], ["O", 0.6255, 0.296, 0.8585], ["O", 0.1319, 0.9983, 0.7339], ["O", 0.31, 0.6387, 0.9604], ["O", 0.5515, 0.2896, 0.7474], ["O", 0.0193, 0.525, 0.6849], ["Ti", 0.6494, 0.7647, 0.7609], ["Ti", 0.8222, 0.4883, 0.9322], ["O", 0.3486, 0.6283, 0.834], ["O", 0.5007, 0.5264, 0.9609], ["O", 0.0542, 0.7208, 0.7378], ["O", 0.3182, 0.3391, 0.7372], ["O", 0.669, 0.8592, 0.6849], ["Ti", 0.7314, 0.3899, 0.7302], ["O", 0.9927, 0.978, 0.8345], ["O", 0.3224, 0.2731, 0.8005]]}, "structure_after_r2scan": {"lattice_angstrom": [[9.228, 5.328, 0.0], [-9.228, 5.328, 0.0], [0.0, 0.0, 42.369]], "sites_fractional": [["Si", 0.0024, 0.5038, 0.6467], ["Si", 0.1653, 0.8336, 0.6466], ["Si", 0.9993, 0.0017, 0.6454], ["Si", 0.1695, 0.3355, 0.6466], ["Si", 0.3346, 0.6687, 0.6451], ["Si", 0.3311, 0.1671, 0.647], ["Si", 0.4989, 0.5018, 0.6469], ["Si", 0.6673, 0.8366, 0.6466], ["Si", 0.5002, 0.9997, 0.647], ["Si", 0.6703, 0.3375, 0.6489], ["Si", 0.8365, 0.6711, 0.6472], ["Si", 0.833, 0.1658, 0.6466], ["C", 0.1685, 0.6691, 0.6313], ["C", 0.3337, 0.0011, 0.6328], ["C", 0.166, 0.1681, 0.6315], ["C", 0.3335, 0.5019, 0.6313], ["C", 0.5005, 0.8343, 0.6313], ["C", 0.5011, 0.3345, 0.6335], ["C", 0.6675, 0.6682, 0.633], ["C", 0.8336, 0.0008, 0.6311], ["C", 0.6669, 0.1688, 0.6331], ["C", 0.8349, 0.5029, 0.6327], ["C", 0.0012, 0.8364, 0.6314], ["C", 0.0006, 0.3347, 0.633], ["Si", 0.167, 0.6671, 0.5871], ["Si", 0.3333, 0.0, 0.5878], ["Si", 0.1663, 0.1668, 0.5872], ["Si", 0.3332, 0.5002, 0.5871], ["Si", 0.5, 0.8334, 0.5871], ["Si", 0.5004, 0.3334, 0.5881], ["Si", 0.6668, 0.6668, 0.5879], ["Si", 0.8333, 0.9999, 0.587], ["Si", 0.6665, 0.1671, 0.588], ["Si", 0.8333, 0.5004, 0.5879], ["Si", 0.0002, 0.8338, 0.5872], ["Si", 0.0001, 0.3334, 0.5878], ["C", 0.1667, 0.5, 0.5726], ["C", 0.3333, 0.8333, 0.5726], ["C", 0.1667, 1.0, 0.5726], ["C", 0.3333, 0.3333, 0.5726], ["C", 0.5, 0.6667, 0.5726], ["C", 0.5, 0.1667, 0.5726], ["C", 0.6667, 0.5, 0.5726], ["C", 0.8333, 0.8333, 0.5726], ["C", 0.6667, 1.0, 0.5726], ["C", 0.8333, 0.3333, 0.5726], ["C", 0.0, 0.6667, 0.5726], ["C", 0.0, 0.1667, 0.5726], ["Si", 0.1667, 0.5, 0.5279], ["Si", 0.3333, 0.8333, 0.5279], ["Si", 0.1667, 1.0, 0.5279], ["Si", 0.3333, 0.3333, 0.5279], ["Si", 0.5, 0.6667, 0.5279], ["Si", 0.5, 0.1667, 0.5279], ["Si", 0.6667, 0.5, 0.5279], ["Si", 0.8333, 0.8333, 0.5279], ["Si", 0.6667, 1.0, 0.5279], ["Si", 0.8333, 0.3333, 0.5279], ["Si", 0.0, 0.6667, 0.5279], ["Si", 0.0, 0.1667, 0.5279], ["C", 0.1667, 0.6667, 0.5131], ["C", 0.3333, 0.0, 0.5131], ["C", 0.1667, 0.1667, 0.5131], ["C", 0.3333, 0.5, 0.5131], ["C", 0.5, 0.8333, 0.5131], ["C", 0.5, 0.3333, 0.5131], ["C", 0.6667, 0.6667, 0.5131], ["C", 0.8333, 0.0, 0.5131], ["C", 0.6667, 0.1667, 0.5131], ["C", 0.8333, 0.5, 0.5131], ["C", 0.0, 0.8333, 0.5131], ["C", 0.0, 0.3333, 0.5131], ["Si", 0.1667, 0.6667, 0.4685], ["Si", 0.3333, 0.0, 0.4685], ["Si", 0.1667, 0.1667, 0.4685], ["Si", 0.3333, 0.5, 0.4685], ["Si", 0.5, 0.8333, 0.4685], ["Si", 0.5, 0.3333, 0.4685], ["Si", 0.6667, 0.6667, 0.4685], ["Si", 0.8333, 0.0, 0.4685], ["Si", 0.6667, 0.1667, 0.4685], ["Si", 0.8333, 0.5, 0.4685], ["Si", 0.0, 0.8333, 0.4685], ["Si", 0.0, 0.3333, 0.4685], ["C", 1.0, 0.5, 0.4538], ["C", 0.1667, 0.8333, 0.4538], ["C", 0.0, 0.0, 0.4538], ["C", 0.1667, 0.3333, 0.4538], ["C", 0.3333, 0.6667, 0.4538], ["C", 0.3333, 0.1667, 0.4538], ["C", 0.5, 0.5, 0.4538], ["C", 0.6667, 0.8333, 0.4538], ["C", 0.5, 1.0, 0.4538], ["C", 0.6667, 0.3333, 0.4538], ["C", 0.8333, 0.6667, 0.4538], ["C", 0.8333, 0.1667, 0.4538], ["Si", 1.0, 0.5, 0.4091], ["Si", 0.1667, 0.8333, 0.4091], ["Si", 0.0, 0.0, 0.4091], ["Si", 0.1667, 0.3333, 0.4091], ["Si", 0.3333, 0.6667, 0.4091], ["Si", 0.3333, 0.1667, 0.4091], ["Si", 0.5, 0.5, 0.4091], ["Si", 0.6667, 0.8333, 0.4091], ["Si", 0.5, 1.0, 0.4091], ["Si", 0.6667, 0.3333, 0.4091], ["Si", 0.8333, 0.6667, 0.4091], ["Si", 0.8333, 0.1667, 0.4091], ["C", 0.1667, 0.6667, 0.3942], ["C", 0.3333, 0.0, 0.3942], ["C", 0.1667, 0.1667, 0.3942], ["C", 0.3333, 0.5, 0.3942], ["C", 0.5, 0.8333, 0.3942], ["C", 0.5, 0.3333, 0.3942], ["C", 0.6667, 0.6667, 0.3942], ["C", 0.8333, 0.0, 0.3942], ["C", 0.6667, 0.1667, 0.3942], ["C", 0.8333, 0.5, 0.3942], ["C", 0.0, 0.8333, 0.3942], ["C", 0.0, 0.3333, 0.3942], ["H", 0.1667, 0.6667, 0.369], ["H", 0.3333, 0.0, 0.369], ["H", 0.1667, 0.1667, 0.369], ["H", 0.3333, 0.5, 0.369], ["H", 0.5, 0.8333, 0.369], ["H", 0.5, 0.3333, 0.369], ["H", 0.6667, 0.6667, 0.369], ["H", 0.8333, 0.0, 0.369], ["H", 0.6667, 0.1667, 0.369], ["H", 0.8333, 0.5, 0.369], ["H", 0.0, 0.8333, 0.369], ["H", 0.0, 0.3333, 0.369], ["Si", 0.9985, 0.5006, 0.9997], ["Si", 0.1661, 0.8292, 0.0003], ["Si", 0.9995, 0.0021, 0.0003], ["Si", 0.1702, 0.3316, 0.0001], ["Si", 0.3282, 0.6601, 0.9989], ["Si", 0.3293, 0.1616, 0.0002], ["Si", 0.4984, 0.5009, 0.9998], ["Si", 0.671, 0.8327, 0.0005], ["Si", 0.498, 0.9993, 0.0003], ["Si", 0.6677, 0.3289, 0.0002], ["Si", 0.8296, 0.6611, 0.0006], ["Si", 0.8297, 0.1612, 0.9999], ["C", 0.1654, 0.6637, 0.0151], ["C", 0.3315, 0.997, 0.0153], ["C", 0.166, 0.1648, 0.0158], ["C", 0.333, 0.4989, 0.0154], ["C", 0.4987, 0.8302, 0.0127], ["C", 0.4995, 0.3317, 0.013], ["C", 0.6655, 0.6641, 0.0153], ["C", 0.8336, 0.9996, 0.0158], ["C", 0.6657, 0.1636, 0.0154], ["C", 0.8319, 0.4969, 0.0153], ["C", 0.9982, 0.8317, 0.0133], ["C", 0.9993, 0.3316, 0.0127], ["Si", 0.1665, 0.6659, 0.0594], ["Si", 0.3328, 0.9994, 0.0595], ["Si", 0.1664, 0.1663, 0.0596], ["Si", 0.3333, 0.5, 0.0594], ["Si", 0.4994, 0.8324, 0.0586], ["Si", 0.4999, 0.3332, 0.0588], ["Si", 0.6662, 0.6661, 0.0595], ["Si", 0.8335, 0.0002, 0.0597], ["Si", 0.6665, 0.166, 0.0596], ["Si", 0.833, 0.4993, 0.0596], ["Si", 0.9996, 0.8332, 0.0589], ["Si", 0.9998, 0.333, 0.0586], ["C", 0.1667, 0.5, 0.0742], ["C", 0.3333, 0.8333, 0.0742], ["C", 0.1667, 1.0, 0.0742], ["C", 0.3333, 0.3333, 0.0742], ["C", 0.5, 0.6667, 0.0742], ["C", 0.5, 0.1667, 0.0742], ["C", 0.6667, 0.5, 0.0742], ["C", 0.8333, 0.8333, 0.0742], ["C", 0.6667, 1.0, 0.0742], ["C", 0.8333, 0.3333, 0.0742], ["C", 0.0, 0.6667, 0.0742], ["C", 0.0, 0.1667, 0.0742], ["Si", 0.1667, 0.5, 0.1189], ["Si", 0.3333, 0.8333, 0.1189], ["Si", 0.1667, 1.0, 0.1189], ["Si", 0.3333, 0.3333, 0.1189], ["Si", 0.5, 0.6667, 0.1189], ["Si", 0.5, 0.1667, 0.1189], ["Si", 0.6667, 0.5, 0.1189], ["Si", 0.8333, 0.8333, 0.1189], ["Si", 0.6667, 1.0, 0.1189], ["Si", 0.8333, 0.3333, 0.1189], ["Si", 0.0, 0.6667, 0.1189], ["Si", 0.0, 0.1667, 0.1189], ["C", 0.1667, 0.6667, 0.1337], ["C", 0.3333, 0.0, 0.1337], ["C", 0.1667, 0.1667, 0.1337], ["C", 0.3333, 0.5, 0.1337], ["C", 0.5, 0.8333, 0.1337], ["C", 0.5, 0.3333, 0.1337], ["C", 0.6667, 0.6667, 0.1337], ["C", 0.8333, 0.0, 0.1337], ["C", 0.6667, 0.1667, 0.1337], ["C", 0.8333, 0.5, 0.1337], ["C", 0.0, 0.8333, 0.1337], ["C", 0.0, 0.3333, 0.1337], ["Si", 0.1667, 0.6667, 0.1783], ["Si", 0.3333, 0.0, 0.1783], ["Si", 0.1667, 0.1667, 0.1783], ["Si", 0.3333, 0.5, 0.1783], ["Si", 0.5, 0.8333, 0.1783], ["Si", 0.5, 0.3333, 0.1783], ["Si", 0.6667, 0.6667, 0.1783], ["Si", 0.8333, 0.0, 0.1783], ["Si", 0.6667, 0.1667, 0.1783], ["Si", 0.8333, 0.5, 0.1783], ["Si", 0.0, 0.8333, 0.1783], ["Si", 0.0, 0.3333, 0.1783], ["C", 1.0, 0.5, 0.193], ["C", 0.1667, 0.8333, 0.193], ["C", 0.0, 0.0, 0.193], ["C", 0.1667, 0.3333, 0.193], ["C", 0.3333, 0.6667, 0.193], ["C", 0.3333, 0.1667, 0.193], ["C", 0.5, 0.5, 0.193], ["C", 0.6667, 0.8333, 0.193], ["C", 0.5, 1.0, 0.193], ["C", 0.6667, 0.3333, 0.193], ["C", 0.8333, 0.6667, 0.193], ["C", 0.8333, 0.1667, 0.193], ["Si", 1.0, 0.5, 0.2377], ["Si", 0.1667, 0.8333, 0.2377], ["Si", 0.0, 0.0, 0.2377], ["Si", 0.1667, 0.3333, 0.2377], ["Si", 0.3333, 0.6667, 0.2377], ["Si", 0.3333, 0.1667, 0.2377], ["Si", 0.5, 0.5, 0.2377], ["Si", 0.6667, 0.8333, 0.2377], ["Si", 0.5, 1.0, 0.2377], ["Si", 0.6667, 0.3333, 0.2377], ["Si", 0.8333, 0.6667, 0.2377], ["Si", 0.8333, 0.1667, 0.2377], ["C", 0.1667, 0.6667, 0.2526], ["C", 0.3333, 0.0, 0.2526], ["C", 0.1667, 0.1667, 0.2526], ["C", 0.3333, 0.5, 0.2526], ["C", 0.5, 0.8333, 0.2526], ["C", 0.5, 0.3333, 0.2526], ["C", 0.6667, 0.6667, 0.2526], ["C", 0.8333, 0.0, 0.2526], ["C", 0.6667, 0.1667, 0.2526], ["C", 0.8333, 0.5, 0.2526], ["C", 0.0, 0.8333, 0.2526], ["C", 0.0, 0.3333, 0.2526], ["H", 0.1667, 0.6667, 0.2778], ["H", 0.3333, 0.0, 0.2778], ["H", 0.1667, 0.1667, 0.2778], ["H", 0.3333, 0.5, 0.2778], ["H", 0.5, 0.8333, 0.2778], ["H", 0.5, 0.3333, 0.2778], ["H", 0.6667, 0.6667, 0.2778], ["H", 0.8333, 0.0, 0.2778], ["H", 0.6667, 0.1667, 0.2778], ["H", 0.8333, 0.5, 0.2778], ["H", 0.0, 0.8333, 0.2778], ["H", 0.0, 0.3333, 0.2778], ["Ti", 0.4569, 0.7944, 0.8233], ["Ti", 0.9889, 0.8217, 0.7144], ["O", 0.6521, 0.8207, 0.8532], ["O", 0.3005, 0.0732, 0.8526], ["O", 0.4811, 0.5049, 0.6852], ["Ti", 0.4921, 0.8481, 0.7132], ["O", 0.3295, 0.8071, 0.7351], ["O", 0.4889, 0.9409, 0.8517], ["O", 0.8499, 0.3501, 0.8237], ["O", 0.4802, 0.0956, 0.9085], ["Ti", 0.8447, 0.4073, 0.8649], ["Ti", 0.8142, 0.5846, 0.7951], ["O", 0.51, 0.6607, 0.9125], ["O", 0.7732, 0.5425, 0.7527], ["O", 0.1955, 0.5023, 0.9101], ["Ti", 0.3446, 0.4912, 0.7133], ["O", 0.1531, 0.2678, 0.8449], ["Ti", 0.8341, 0.0188, 0.7128], ["O", 0.9948, 0.002, 0.6853], ["O", 0.0118, 0.6565, 0.7976], ["O", 0.2653, 0.8054, 0.9087], ["O", 0.3358, 0.6707, 0.6852], ["O", 0.7891, 0.8351, 0.9106], ["Ti", 0.3349, 0.4375, 0.8227], ["O", 0.7791, 0.74, 0.7943], ["Ti", 0.1253, 0.3104, 0.889], ["O", 0.189, 0.3395, 0.6854], ["O", 0.6963, 0.5263, 0.9111], ["O", 0.4507, 0.5099, 0.7862], ["O", 0.9721, 0.565, 0.9031], ["O", 0.4962, 0.0168, 0.9617], ["Ti", 0.1721, 0.7981, 0.7787], ["O", 0.0019, 0.0271, 0.9616], ["Ti", 0.4686, 0.0888, 0.8654], ["O", 0.8369, 0.8487, 0.7352], ["Al", 0.6101, 0.4246, 0.8433], ["O", 0.1742, 0.8202, 0.9618], ["O", 0.1749, 0.9544, 0.7945], ["O", 0.4967, 0.981, 0.6855], ["O", 0.1821, 0.024, 0.914], ["O", 0.1493, 0.818, 0.6853], ["Ti", 0.4564, 0.345, 0.7736], ["O", 0.8088, 0.1362, 0.9609], ["O", 0.4979, 0.67, 0.734], ["O", 0.6846, 0.0019, 0.9119], ["O", 0.1733, 0.502, 0.7328], ["Al", 0.6297, 0.8299, 0.8937], ["O", 0.0812, 0.3508, 0.7894], ["Ti", 0.1599, 0.6567, 0.7122], ["O", 0.8558, 0.6923, 0.6856], ["O", 0.1963, 0.3313, 0.962], ["O", 0.7678, 0.3069, 0.9075], ["O", 0.6203, 0.4128, 0.8019], ["Ti", 0.9704, 0.2747, 0.8239], ["Al", 0.1718, 0.1665, 0.9375], ["Ti", 0.7987, 0.8954, 0.8242], ["O", 0.0025, 0.169, 0.7335], ["O", 0.6854, 0.3497, 0.6872], ["O", 0.3251, 0.8043, 0.7985], ["O", 0.704, 0.8392, 0.9627], ["Ti", 0.6543, 0.1406, 0.9328], ["Al", 0.3415, 0.5019, 0.9351], ["O", 0.3073, 0.1598, 0.6851], ["O", 0.0066, 0.1522, 0.9122], ["O", 0.8317, 0.148, 0.685], ["O", 0.8475, 0.0824, 0.8165], ["Ti", 0.6741, 0.6624, 0.9331], ["O", 0.8561, 0.3283, 0.7439], ["Al", 0.0241, 0.3373, 0.7495], ["Al", 0.8439, 0.0019, 0.9365], ["O", 0.3076, 0.1428, 0.9619], ["O", 0.6655, 0.9476, 0.7389], ["Ti", 0.1522, 0.6362, 0.9275], ["O", 0.7997, 0.5456, 0.846], ["O", 0.6861, 0.3197, 0.9614], ["O", 0.9909, 0.3551, 0.8676], ["O", 0.4612, 0.4424, 0.8501], ["Ti", 0.1788, 0.1603, 0.7137], ["Ti", 0.1725, 0.0726, 0.8255], ["O", 0.6094, 0.8359, 0.7944], ["O", 0.9922, 0.5168, 0.9608], ["Ti", 0.2934, 0.9721, 0.9319], ["O", 0.8104, 0.6368, 0.9619], ["O", 0.2868, 0.3304, 0.9104], ["O", 0.6174, 0.2733, 0.8579], ["O", 0.1353, 0.997, 0.7332], ["O", 0.3051, 0.6324, 0.9604], ["O", 0.5431, 0.2691, 0.7476], ["O", 0.0218, 0.5229, 0.685], ["Ti", 0.6595, 0.7708, 0.759], ["Ti", 0.8202, 0.4832, 0.9324], ["O", 0.3435, 0.6072, 0.8348], ["O", 0.4974, 0.5215, 0.9609], ["O", 0.0542, 0.7146, 0.7384], ["O", 0.3186, 0.3333, 0.7366], ["O", 0.668, 0.8547, 0.6849], ["Ti", 0.7224, 0.3711, 0.7305], ["O", 0.9821, 0.9507, 0.8372], ["O", 0.307, 0.2413, 0.8004]]}, "definitions": "The barrier for holes is the channel's valence edge less the insulator's, and that for electrons is the insulator's conduction edge less the channel's. By our own rule, the glass's valence edge passes over one filled level for every 20 anions, which in oxides usually puts it 0.2 to 0.7 eV under the highest, and with nitrogen can put it further. Its conduction edge passes over up to as many empty levels that are spread over fewer than ten atoms.", "run_times": ["r²SCAN and HSE06 on the channel's crystal (8 atoms): 8 s on 16 vCPUs (Intel Xeon).", "melt, quench and vibrations of the glass with PET-MAD, 6 runs (116 atoms): 2,775 to 2,867 s each on 4 vCPUs (AMD EPYC).", "r²SCAN relaxation of the glass in the DFT code, 6 runs (116 atoms): 217 to 786 s each on 16 vCPUs (AMD EPYC, Intel Xeon).", "levels of the glass in the DFT code, once with HSE06 and twice with dielectric-dependent PBE0, 6 runs (116 atoms): 371 to 501 s each on 16 vCPUs (AMD EPYC, Intel Xeon).", "melt and quench of the insulator on the channel with PET-MAD, 10 runs (267 atoms): 1,527 to 2,551 s each on 16 vCPUs (AMD EPYC).", "r²SCAN relaxation of the stack in the DFT code, 10 runs (363 atoms): 159 to 641 s each on 16 vCPUs (AMD EPYC, Intel Xeon)."]}